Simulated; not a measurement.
{"material": "amorphous Si₅₇Mg₄₃ oxynitride with 40% N", "family": "silicate glasses and oxynitrides", "design": {"base": "Si", "second": "Mg", "second_percent": 43, "third": null, "third_percent": 0, "fourth": null, "fourth_percent": 0, "nitrogen": 40}, "nominal_atomic_percent": {"Mg": 18.63, "N": 22.67, "O": 34.01, "Si": 24.69}, "method": "The learned potential PET-MAD-S 1.6 cooled 6 melts of about 97 atoms (starting temperature 3500 to 4100 K) at 77 to 90 K/ps, with its pressure corrected to DFT's, to 45% of their starting temperature, and then to 300 K in a few ps. r²SCAN+rVV10 then relaxed each glass's atoms and volume at 0 K. Springs kept the hot anions from pairing. So fast a quench leaves more disorder than a real glass has, and the composition may really crystallise or unmix. VASP then calculated the cells in r²SCAN+rVV10 at one k-point, without spin. A cell counts as relaxed if no force is over 0.15 eV/Å. A learned potential proposes how the ions follow a strain or a field, and directions in which it slides are pinned. That can leave one cell's modulus a fifth too high. The moduli are Voigt's averages, an upper bound. Neighbours are counted within 1.32 times the cation's usual distance to its three nearest anions, and their means are over the cations. The mean bond length averages each kind of bond's median. The formation energy is from the elements' crystals and molecules, whose runs had their own cutoff and k-meshes, with no correction. The electrons' responses are plain r²SCAN's. The spectrum is of independent electrons on a finer mesh, with the empty bands raised by HSE06's shift. Tauc's line is fitted where α is 30,000 to 200,000 per cm, and no gap is given where it ends well below the cells' lowest transitions. The index is at 633 nm, from ε∞ in a finite field, with that spectrum's dispersion.", "check_against_measurements": {"summary": "Against measurements on dense films and bulk glasses of oxides and oxynitrides, this method's mean error, and its root-mean-square error in a change, were: density 1% low and 5% (45 cases); Young's modulus 18% low and 21% (29 cases); index 1% high and 3% (34 cases); dielectric constant κ 3% low and 37% (76 cases); Tauc gap 13% low and 23% (31 cases, and 1 with no value). Over amorphous materials of all sorts, they were 1% high and 2% for 50 bond lengths, and 1% high and 13% for 53 coordination numbers. No formation energy or thermal conductivity was compared.", "properties": {"density": {"bar": "met", "least_change_taken_as_resolved": "12%"}, "Young's modulus": {"bar": "missed, with an error in a change of 21% (23% among films), against a bar of 11% and 64% for predicting no change", "least_change_taken_as_resolved": "26%"}, "refractive index": {"bar": "missed, with an error in a change of 4.1% among films, against a bar of 3.5% and 19% for predicting no change", "least_change_taken_as_resolved": "7%"}, "dielectric constant κ": {"bar": "missed, with an error in a change of 37% (45% among films), against a bar of 15% and 90% for predicting no change", "least_change_taken_as_resolved": "45%"}, "Tauc gap": {"bar": "missed, with an error in a change of 23%, against a bar of 9% and 39% for predicting no change", "least_change_taken_as_resolved": "26%"}, "mean bond length": {"bar": "missed, with an error in a change of 2.7% among films, against a bar of 2% and 22% for predicting no change", "least_change_taken_as_resolved": "4%"}, "mean coordination number": {"bar": "missed, with an error in a change of 13% (15% among films), against a bar of 10% and 69% for predicting no change", "least_change_taken_as_resolved": "17%"}}}, "density_g_per_cm3": {"mean": 2.815, "standard_error": 0.027, "cells": 6}, "youngs_modulus_gpa": {"mean": 136.663, "standard_error": 2.761, "cells": 6}, "refractive_index": {"mean": 1.746, "standard_error": 0.009, "cells": 4}, "static_dielectric_constant": {"mean": 7.909, "standard_error": 0.315, "cells": 4}, "tauc_gap_ev": {"mean": 4.938, "standard_error": 0.12, "cells": 4}, "mean_coordination": {"mean": 4.306, "standard_error": 0.055, "cells": 6}, "mean_bond_length_angstrom": {"mean": 1.87, "standard_error": 0.009, "cells": 6}, "formation_energy_ev_per_atom": {"mean": -2.204, "standard_error": 0.005, "cells": 6}, "reuss_lower_bound_on_youngs_modulus_gpa": 127.625, "neighbours": {"Mg": {"N": {"number": 1.759, "median_distance_angstrom": 2.143}, "O": {"number": 2.935, "median_distance_angstrom": 2.048}}, "N": {"Mg": {"number": 1.439, "median_distance_angstrom": 2.143}, "Si": {"number": 2.212, "median_distance_angstrom": 1.714}}, "O": {"Mg": {"number": 1.601, "median_distance_angstrom": 2.048}, "Si": {"number": 1.444, "median_distance_angstrom": 1.65}}, "Si": {"N": {"number": 2.028, "median_distance_angstrom": 1.714}, "O": {"number": 1.986, "median_distance_angstrom": 1.65}}}, "spectrum": {"note": "Near and below the gap it includes the defect states that so fast a quench leaves.", "photon_energy_ev": [3.9, 4.4, 4.9, 5.4, 5.9, 6.4, 6.9, 7.4, 7.9], "epsilon_2": [0.001, 0.015, 0.028, 0.107, 0.239, 0.468, 0.726, 1.098, 1.597]}, "notes_on_the_results": {"remarks": ["HSE06's highest filled and lowest empty levels at Γ, which may be a defect's, lie 4.42, 4.05, 4.01, 4.29 eV apart in the cells. It puts the six levels on each side of the gap 0.94 eV further apart, on average, than r²SCAN does.", "Tauc's line is fitted to the cells' mean r²SCAN spectrum of independent electrons, raised by that much, where α is 30,000 to 200,000 cm⁻¹. α first reaches 10,000 cm⁻¹ at 5.25 eV and 100,000 cm⁻¹ at 6.70 eV.", "The cells' own indices are 1.760, 1.729, 1.762, 1.734, and those cells' mean density is 2.807 g/cm³."]}, "run_times": ["melt and quench on the learned potential PET-MAD-S 1.6 (with VASP's single points, to correct its pressure), 6 runs (97 atoms): 4,714 to 6,006 s each on 4 vCPUs (AMD EPYC).", "r²SCAN+rVV10 relaxation in VASP, 6 runs (97 atoms): 210 to 728 s each on 16 vCPUs (AMD EPYC).", "r²SCAN response to a field in VASP, 4 runs (97 atoms): 325 to 1,159 s each on 16 vCPUs (AMD EPYC, Intel Xeon).", "r²SCAN+rVV10 force constants in VASP, 4 runs (97 atoms): 460 to 1,167 s each on 16 vCPUs (AMD EPYC).", "r²SCAN+rVV10 elastic constants in VASP, 6 runs (97 atoms): 640 to 1,155 s each on 16 vCPUs (AMD EPYC, Intel Xeon).", "HSE06 levels in VASP, 4 runs (97 atoms): 117 to 160 s each on 16 vCPUs (AMD EPYC).", "r²SCAN optical spectrum in VASP, 4 runs (97 atoms): 509 to 1,006 s each on 16 vCPUs (AMD EPYC, Intel Xeon)."]}